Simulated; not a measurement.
{"formula": "Rb2KPuF6", "space_group": "C2/m", "property": "magnetic ground state among collinear orders", "method": {"name": "r²SCAN", "program": "dft", "known_error": "On compounds of Ce, Yb and the actinides in our tests, it told rightly whether a magnet has a net moment or is an antiferromagnet in 29 of 41, and gave moments to 30 of 43 that have no magnetic order."}, "notes": ["The moments are spins alone, and a site's is that within a sphere whose radius is about 0.4 of its atom's shortest bond.", "The values with spin–orbit coupling rest on a further run, with no atom moved and the spins started along c. All the others leave it out. A small change in an actinide's spin doesn't show that the coupling matters little.", "A partly filled 5f shell has several states in r²SCAN, and a calculation can end in one that is up to 0.1 eV per atom above the lowest, with another gap and another ranking of the magnetic orders.", "The moments on plutonium are the spins alone, without the orbital moment, which opposes the spin and is usually as large or larger. The real moments on plutonium, and their order, may be quite different, or they may vanish. With five 5f electrons plutonium's real moment is about 1 μB at most, and with six it is zero, so a larger spin here doesn't mean a larger real moment.", "r²SCAN puts the filled 5f levels of plutonium too high and the empty ones too low, so the real gap may be much wider than r²SCAN's, as it was by 1.5 to 2 eV in our tests of three dioxides.", "With spin–orbit coupling a gap in r²SCAN is usually too narrow, so it needn't be nearer the real one than the gap without."], "caution": "Some of these results are doubtful; see the notes after them.", "structure": {"cell": {"a": 11.645, "b": 6.574, "c": 6.71, "beta": 125.48}, "sites": [["Rb", "4i", 0.25, 0, 0.7696], ["K", "2a", 0, 0, 0], ["Pu", "2d", 0, 0.5, 0.5], ["F", "4i", 0.2682, 0, 0.3742], ["F", "8j", 0.065, 0.2639, 0.7951]], "relaxed_in": "r²SCAN", "starting_structure": "a calculated one from the Alexandria database"}, "values": {"magnetic_order": "ferromagnetic", "kind_of_order_is_decided_in_this_method": false, "net_moment_μB_per_formula_unit": 5.0, "magnetisation_T": 0.28, "site_moments_μB": {"Pu": 4.36}, "with_spin_orbit": {"sizes_of_spin_moments_μB": {"Pu": 4.22}, "net_spin_moment_μB_per_formula_unit": 4.86}, "without_it_on_the_same_k_points": {"sizes_of_spin_moments_μB": {"Pu": 4.36}, "net_spin_moment_μB_per_formula_unit": 5.0}, "list_of_orders": [{"order": "parallel spins", "energy_meV_per_magnetic_atom": 0}, {"order": "spins opposed in all of the Pu–Pu pairs at 6.57 Å, half at 6.66 Å, half at 6.69 Å and all at 6.71 Å", "energy_meV_per_magnetic_atom": 0.1}, {"order": "spins opposed in all of the Pu–Pu pairs at 6.57 Å, half at 6.66 Å, half at 6.69 Å and none at 6.71 Å", "energy_meV_per_magnetic_atom": 0.4}, {"order": "spins opposed in none of the Pu–Pu pairs at 6.57 Å, all at 6.66 Å, none at 6.69 Å and all at 6.71 Å", "energy_meV_per_magnetic_atom": 0.4}]}, "ground_state": {"method": "r²SCAN", "program": "dft", "energy_above_hull_meV_per_atom": 36}, "notes_on_the_results": {"notes": ["By their coarse meshes of k-points, the list's energies can be several meV off.", "The lowest orders that were compared lie within 1 meV per magnetic atom of each other, so in this method the crystal would order only below about 10 K, if at all, unless other pairs of spins couple more strongly.", "The magnetic order is undecided, since the lowest states are too close to rank with confidence. One of them has opposed spins and no net moment, and the values are for another.", "This is the lowest state found from six collinear starts. The list's distances and energies, per Pu, are from rougher runs with fewer k-points, on the structure relaxed from parallel spins. With the full k-points, and relaxed only where that promised a gain, the best other state lies within 0.1 meV per Pu of it. The list leaves out further states, from +0.5 up."]}}